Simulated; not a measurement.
{"formula": "Mn2TaGe", "space_group": "I4/mmm", "property": "magnetocrystalline anisotropy and orbital moments", "method": {"name": "r²SCAN with spin–orbit coupling, in the projected form, by second variation, summed by tetrahedra", "program": "dft", "known_error": "On 20 ferromagnetic metals in our tests, given their measured structures and orders, it had the measured easy direction for 16 and the anisotropy constant within a factor of two for 10, but another order can reverse its sign. r²SCAN has no unique form for spins that can tilt. On 60 random magnets with small cells, in the DFT code but with smearing, older PAW data and coarser k-meshes, the spin–orbit part in its multicollinear form, which we trust less, differed from the projected form's by a median of 21%, and had the other sign for 6. In the projected form, second variation came within 10% of self-consistent runs for 56 of the 58 of those that had both."}, "notes": ["These values belong to the calculated collinear order, which may well not be the real one, and another order would have others.", "In the calculated order, spins are opposed in all of the Mn–Mn pairs at 2.68 Å and in none at 3.79 Å. The real crystal's pattern can be another.", "With so heavy an element, second variation can be a third off a self-consistent result.", "The remaining notes are on the crystal's structure and ground state.", "r²SCAN can give a metal moments that are too large, or that the real one lacks, and can choose the wrong order.", "r²SCAN's large moments on Mn made several metals' volumes over 5% too large in our tests."], "caution": "The crystal's structure or ground state is in some doubt; see the notes after the results.", "structure": {"cell": {"a": 3.79, "c": 8.332}, "sites": [["Mn", "4d", 0, 0.5, 0.25], ["Ta", "2a", 0, 0, 0], ["Ge", "2b", 0, 0, 0.5]], "relaxed_in": "r²SCAN", "starting_structure": "a calculated one from the Alexandria database"}, "values": {"anisotropy_constant_MJ_per_m3": 1.21, "anisotropy_energy_meV_per_magnetic_atom": 0.23, "easy_axis": "c", "direction_is_clear_of_the_k_point_error": true, "orbital_moments_μB": {"spins along c": {"Mn": 0.004}, "spins along a": {"Mn": 0.02}}}, "ground_state": {"method": "r²SCAN", "program": "dft", "energy_above_hull_meV_per_atom": 171, "magnetic_order": "antiferromagnetic", "kind_of_order_is_decided_in_this_method": false}, "notes_on_the_results": {"notes": ["Spin–orbit coupling is added to the collinear state by second variation. In r²SCAN the spin moments within atomic spheres are Mn ±3.44 μB.", "The easy axis is c. Spins at right angles to it, along a, cost 0.225 meV per magnetic atom more, so K = 1.21 MJ/m³, to within about 0.11 from the k-points and how they are summed.", "In meV per magnetic atom, the energy along a less that along c is made of +0.198 from spin–orbit coupling in second variation with smearing, −0.042 from removing the smearing and +0.069 from the dipolar fields between the atoms (without a sample's shape). Half the change in each element's spin–orbit energy is Mn +0.032, Ta +0.218, Ge −0.044. That splits what two elements cause together equally between them, and would add up to the first part if second order were exact.", "Orbital moments are means over a site's atoms, projected on orthogonalised (Löwdin) atomic orbitals, in second variation, and positive where parallel to the atom's spin.", "The dipolar part is summed over the spin density of the run without spin–orbit coupling. It leaves out each atom's field on itself, taking an atom to be all the points that lie nearest to it.", "In its projected form, r²SCAN sees the spin density only along the direction that is being tested, so a tilt of the spins away from that direction has no exchange field.", "The finest k-mesh has 11,664 points. The directions' energies are summed on it by tetrahedra, which have no smearing but converge more slowly with the k-mesh. The density, the spin and orbital moments and the elements' shares have a Gaussian smearing of 0.1 eV. The PAW data and the cutoff, of 528 eV, are the defaults of the DFT code.", "The anisotropy is for 0 K, and includes the dipolar energy. We haven't tested the orbital moments against measurements. The anisotropy belongs to the distorted crystal, and can be quite different in space group Fm-3m, with which the relaxation began.", "The remaining notes are on the crystal's structure and ground state.", "The crystal's relaxation began in space group Fm-3m with 4 atoms in the primitive cell, and didn't keep that symmetry.", "The magnetic order is undecided, since the lowest states are too close to rank with confidence."]}, "run_times": {"this_property": ["r²SCAN single point (8 atoms, 432 k-points, spin-polarised): 20 s on 4 vCPUs (Intel Xeon).", "NumPy and SciPy, dipolar sum over the spin density: 4 s on 4 vCPUs (Intel Xeon).", "r²SCAN single point with force-theorem magnetic anisotropy, continued from the converged state, 2 runs (8 atoms, 432 k-points, spin-polarised): 3.3 min (3,456-point k-mesh for the non-self-consistent bands) and 6.7 min (11,664-point k-mesh for the non-self-consistent bands) on 4 vCPUs (Intel Xeon).", "Together these used 41 vCPU-minutes."]}}